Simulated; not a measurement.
{"formula": "Cu2InAlSe3S", "space_group": "P1", "property": "surface energy and band edges", "of": {"face": "(0 1 -1)", "terminations": ["Se, with Al at 0.71 Å beneath it as cut", "Cu, with S at 0.47 Å beneath it as cut"]}, "method": {"name": "r²SCAN on a slab, with HSE06 for the band edges that are marked so", "program": "dft", "known_error": "In our tests on ten faces, ionisation energies were on average 0.4 eV off in HSE06 and 0.8 in r²SCAN, and up to 1.1 and 1.7 too low (MgO), and seven faces' affinities 0.3 and 0.4 eV off on average, and up to 0.9 and 1.2; the surface energy is untested."}, "notes": ["The cut breaks 8.5 Cu–Se (2.43 to 2.44 Å) and 2.8 Al–S (2.28 Å) bonds per nm², for the two new faces together.", "The slab's two sides differ, so its energy and stress are their means, and any pair of numbers is in the order of the terminations.", "The slab is bare and stoichiometric. A learned potential (PET-OMat) chose its cut and starting positions, from which r²SCAN relaxed it, with its middle held. A reconstruction may have been missed.", "The remaining notes are on the crystal's structure and ground state.", "r²SCAN puts Cu's and Ag's filled d levels too high, so such a compound's gap is typically 0.6 to 1.1 eV too narrow, and can close."], "caution": "Some of these results are doubtful; see the notes after them.", "structure": {"cell": {"a": 5.62, "b": 5.626, "c": 6.855, "alpha": 113.94, "beta": 113.94, "gamma": 90.16}, "sites": [["Cu", "1a", 0, 0, 0], ["Cu", "1a", 0.2374, 0.7029, 0.472], ["In", "1a", 0.7251, 0.2295, 0.4848], ["Al", "1a", 0.4758, 0.473, 0.9921], ["Se", "1a", 0.1289, 0.624, 0.7517], ["Se", "1a", 0.5946, 0.0918, 0.7514], ["Se", "1a", 0.8626, 0.8275, 0.2236], ["S", "1a", 0.3441, 0.3604, 0.2231]], "relaxed_in": "r²SCAN", "starting_structure": "a calculated one from the Open Quantum Materials Database", "slab": {"atoms": 32, "thickness_A": 20.1, "surface_cell": {"a": 5.62, "b": 6.88, "gamma": 66.0}}}, "values": {"mean_surface_energy_J_per_m2": 0.51, "ionisation_energy_eV": [5.22, 5.35], "electron_affinity_eV": [4.41, 4.55], "ionisation_energy_hse06_eV": [5.8, 5.96], "electron_affinity_hse06_eV": [4.21, 4.37], "mean_tensile_surface_stress_averaged_over_directions_N_per_m": -0.1, "outer_atoms_move_out_from_slab_middle_A": [{"Se": -0.05}, {"Cu": -0.88}]}, "ground_state": {"method": "r²SCAN", "program": "dft", "energy_above_hull_meV_per_atom": 24, "magnetic_order": "none"}, "notes_on_the_results": {"notes": ["Relaxing moves Cu atoms by up to 1.0 Å, so the values are of a face that has rearranged, and may no longer end as it was cut.", "Another cut of this face gives 0.44 J/m², as the mean of its two sides."]}, "run_times": {"this_property": ["The learned potential PET-OMat, first guess at the structure, which DFT may not use (8 atoms): 10 s on 4 vCPUs (AMD EPYC).", "The learned potential PET-OMat, screening and relaxations of candidate slabs, 3 runs (at most 128 atoms): from 44 s (1 face) to 3.6 min (13 faces) on 16 vCPUs (AMD EPYC), summing to 5.2 min.", "r²SCAN single point, 12 runs (25 k-points, cell with vacuum): from 19 s to 51 s (both of those: 24 atoms) on 16 vCPUs, summing to 8.0 min.", "r²SCAN single point, 7 runs: from 16 s (8 atoms, 175 k-points) to 21 s (24 atoms, 9 k-points, cell with vacuum) on 4 vCPUs (AMD EPYC), summing to 2.1 min.", "r²SCAN relaxation in a fixed cell, 8 runs (16 k-points, cell with vacuum, 5 steps): from 35 s (24 atoms) to 71 s (32 atoms) on 16 vCPUs (Intel Xeon), summing to 6.5 min.", "r²SCAN single point with band energies, 4 runs (32 atoms, 25 k-points, bands at 29 k-points, cell with vacuum): 62 s to 4.2 min each on 16 vCPUs (Intel Xeon), summing to 8.4 min.", "r²SCAN single point with band energies, 2 runs (8 atoms, bands at 1 k-point): 20 s (100 k-points) and 24 s (5×5×5 k-mesh) on 4 vCPUs (Intel Xeon).", "HSE06 single point (8 atoms, 100 k-points): 23 s on 16 vCPUs (AMD EPYC).", "HSE06 single point, 4 runs (24 atoms, 9 k-points, cell with vacuum): 59 s to 2.0 min each on 16 vCPUs (Intel Xeon), summing to 6.1 min.", "Together these used 9.4 vCPU-hours.", "These runs were for 4 cuts of its faces together."]}}